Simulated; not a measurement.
{"step": "Ti(N(CH3)2)2Cl2* → Ti(CH3NCH2)(N(CH3)2)Cl2* + H*", "covered_by": "CH3*, 10 in the cell, or 7.1 a nm²", "face": "Al₃Ti(110)", "about": "Part of a network of reactions for the thermal atomic layer deposition of Al3Ti on itself. The slab was cut from the crystal at rev-vdW-DF2's lattice (a = 3.833, c = 8.610 Å), and is 8.1 Å thick, with its lowest 57% of atoms held and Al outermost. In rev-vdW-DF2 it had the lowest surface energy of 23 endings of 9 low-index faces that aren't polar, each in its smallest cell, at chemical potentials midway between those of the film's equilibria with its two neighbouring solids. In rev-vdW-DF2's tests of this slab with Cl, CO and an adatom, a finer k-mesh than the energies' moved an energy of adsorption by up to 0.03 eV (1.9%), a wider cell (where the site was the same) by 0.007 eV (0.5%), and more held layers by 0.07 eV (4.5%), where the percentages are of those energies' mean size.", "method": "Plane-wave PAW DFT in our DFT code. rev-vdW-DF2 made the structures and vibrations, from starts that learned potentials proposed, and r²SCAN+rVV10, optB88-vdW and RPBE are single points on those structures. optB88-vdW is close kin to rev-vdW-DF2, so their agreement shows little. RPBE has no dispersion, so it binds large fragments too weakly, to the slab and to each other. A star marks what is adsorbed. Energies are electronic, with no zero-point energy unless they say so. PET-MAD ran with D3 dispersion. The slab is Al66Ti18, with its lowest 48 atoms held, in a cell of 1.40 nm² by 30 Å, with a dipole correction. Its k-mesh is 2×2 shifted for structures and 3×3 shifted for energies, which are extrapolated from a Gaussian smearing of 0.2 eV. Each energy had a search for lower electronic states. rev-vdW-DF2's also tested for a magnet, and the other methods have spin only where it found one. In a bond or a structure the slab's atoms are marked (s) and the layer's (l), and z is from the slab's highest atom under the layer alone. Atoms count as bonded within 1.22 times the sum of their covalent radii plus 0.1 Å, and hollows of different stacking aren't told apart. Wavenumbers are with the slab held still, so by the reduced mass the stretch of a bond to one of its atoms is too low, by up to about half where that atom is much the lighter. The layer is held still too, so the stretch of a heavy atom's bond to one of its light atoms can be several times too low. The layer's copies are spectators, and whatever the equation names is added to them. Every structure has that same count, which stay whole on the slab but are arranged anew, and its energy is taken against the layer alone, as its own search arranged it, which needn't be the lowest way. What is added can squeeze the spectators into the rest of a small cell, which can cost more than on a wide face at this coverage. Only a metal atom that is added, bare or in a complex, may bond to spectators, and not if one of its ligands is their like. Any other bond to one counts as another species, and so as another step. Whether such a layer would form, or last at a process's temperature, isn't tested here. Each reactant and product is at its lowest found, in a cell of its own with the whole layer. But Ti(N(CH3)2)2Cl2* was sought by landing the free molecule, so a lower form may lie behind a barrier. A path may pass through such a form, and the values still count from the given one.", "the_layer_alone_in_rev-vdW-DF2": {"copies_by_their_bonds": {"C to 1 Al": 10}}, "search": "The learned potential PET-MAD began 18 scans and 40 guesses with the bonds half made, tried tops in 96 further arrangements of the spectators, and refined the lowest. DFT tried 3 of its lowest paths, and a lower one may exist. Moves between sites, of the spectators too, are taken to be faster than the step.", "known_errors": ["Against 15 barriers of small molecules on Ru, Rh, Ir and NiAl, derived from measurements (three are those of functionals that match molecular beams, one of them RPBE), the mean absolute error was 0.41 eV (46% of the mean size) in rev-vdW-DF2, 0.50 (55%) in r²SCAN+rVV10, 0.35 (39%) in optB88-vdW and 0.16 (18%) in RPBE. On average rev-vdW-DF2 put the 7 from the gas 0.56 eV (77%) too low, the 5 splittings on the surface 0.29 eV (31%) too low and the 3 recombinations 0.28 eV (22%) too high. In rev-vdW-DF2, 29 differences between them of over 0.2 eV (0.87 on average) were 58% off, and 86% had the right sign. So rev-vdW-DF2 missed our pass mark (0.2 eV and 25%, with differences under 50% off and 85% right in sign). RPBE met it. Trends between faces are barely tested. No measured case had a halogen, a precursor or a large ligand, or was on Mo or a silicide.", "In all 26 whole reactions that were checked against tabulated enthalpies (of metal halides, carbonyls and RuO₄), all four methods put the way from the gaseous precursor to the film too far uphill, by a mean 1.6 to 1.9 eV a molecule (47% to 57% of the mean size). Their spread doesn't show this error, and how it's shared among the steps is unknown.", "That check is of clean faces. Among spectators only two values were checked, water's binding among O on Ru and CO's barrier to burning among O on Rh (with 0.44 of a layer, against the measured 0.5), and the mean absolute error was 0.18 eV (20% of the mean size) in rev-vdW-DF2, 0.33 (37%) in r²SCAN+rVV10, 0.18 (21%) in optB88-vdW and 0.27 (30%) in RPBE. These are too few for a pass.", "A lower arrangement may exist. A fragment that is no step's reactant has seldom had such a start.", "Of 161 random states and tops on covered faces, a search twice as long from another seed found one lower by over 0.1 eV for 29 (18%), by 1.12 eV at most, and only a higher one for 25. It found one for 1 of the 2 that had none.", "In 14 random cases with no spin in the narrower cells, VASP's r²SCAN+rVV10 gave the saddles' heights over their two ends within 0.008 eV of this program's on average (1.0% of their mean size), and 0.04 eV at worst."], "outcome": "The top is a saddle that was converged on DFT's forces, with a negative curvature along its mode. DFT relaxations from its two sides gave the structures before and after it. Those could stop at 0.05 eV/Å, so either may be a shelf and no true minimum.", "top_above_the_reactants_eV": {"covered": {"rev-vdW-DF2": 1.87, "r²SCAN+rVV10": 1.94, "optB88-vdW": 1.88, "RPBE": 3.09, "range": "1.22 eV, 56% of their mean size (0.07 eV without RPBE)"}, "clean": {"rev-vdW-DF2": 1.61, "r²SCAN+rVV10": 1.68, "optB88-vdW": 1.67, "RPBE": 1.71}}, "top_above_the_free_molecule_eV": {"covered": {"rev-vdW-DF2": 1.41, "r²SCAN+rVV10": 1.44, "optB88-vdW": 1.22, "RPBE": 3.29, "range": "2.07 eV, 113% of their mean size (0.22 eV without RPBE)", "signs": "agree"}, "clean": {"rev-vdW-DF2": -0.57, "r²SCAN+rVV10": -0.63, "optB88-vdW": -0.56, "RPBE": 1.54}}, "rise_of_the_top_from_the_clean_face_eV": {"rev-vdW-DF2": 1.98, "r²SCAN+rVV10": 2.06, "optB88-vdW": 1.79, "RPBE": 1.75, "range": "0.31 eV, 16% of their mean size (0.27 eV without RPBE)", "signs": "agree"}, "rates": {"about": "By transition-state theory, at kT/h over the highest in free energy of the top and the two sides, with no tunnelling, diffusion or count of equivalent paths. Where two fragments meet, a constant is per site, and is to be multiplied by both coverages. The adsorbate's atoms vibrate harmonically on a rigid slab, with imaginary modes and those under 50 cm⁻¹ raised to that, which understates the entropy of what is loosely bound. They leave out the layer's own vibrations and the entropy of its arrangements. The products apart have no energy here, so no rise to them is counted.", "°C": [200, 300, 400], "forward": {"rev-vdW-DF2_zero_point_change_to_the_top_eV": -0.16, "rev-vdW-DF2_prefactor_over_the_top_at_300_°C_per_s": "6.6e+11", "log10_rate_constant_per_s": {"rev-vdW-DF2": [-6.4, -3.2, -0.9], "r²SCAN+rVV10": [-7.2, -3.8, -1.5], "optB88-vdW": [-6.5, -3.3, -1.0], "RPBE": [-19.3, -13.9, -10.0], "range": [12.9, 10.7, 9.1], "range_without_RPBE": [0.8, 0.6, 0.6]}}, "from_the_gas": {"about": "Of an ideal gas that is trapped at every collision, and then either leaves or takes this step, on 15 sites a nm². It assumes a free way to where the path begins, which may be a ready hole in the layer, so the real chance may be orders of magnitude lower.", "collisions_per_site_and_s_at_10_Pa": [5600.0, 5100.0, 4700.0], "log10_chance_per_collision_if_the_way_in_is_free": {"rev-vdW-DF2": [-19.9, -17.3, -15.5], "r²SCAN+rVV10": [-20.1, -17.5, -15.7], "optB88-vdW": [-17.9, -15.7, -14.1], "RPBE": [-39.9, -33.8, -29.5], "range": [22.0, 18.1, 15.4], "range_without_RPBE": [2.2, 1.8, 1.6]}}}, "in_rev-vdW-DF2": {"apart": {"Ti(N(CH3)2)2Cl2*": "it lies clear of the slab"}, "along_the_path": {"before": {"eV_against_the_top_on_the_structures_mesh": -1.9, "parting_C7–H8_Å": 1.1, "bonded": "no bond to the slab"}, "top": {"eV_against_the_top_on_the_structures_mesh": 0.0, "parting_C7–H8_Å": 1.97, "bonded": "H to 1 Al"}, "after": {"eV_against_the_top_on_the_structures_mesh": -0.05, "parting_C7–H8_Å": 2.74, "bonded": "H to 1 Al"}}, "at_the_top": {"bonds_to_the_slab_Å": {"H8–Al(s)": [1.7]}, "own_bonds_Å": {"Ti1–N6": 2.0, "C2–N6": 1.47, "N6–C7": 1.32, "Ti1–N15": 1.87, "C11–N15": 1.45, "N15–C16": 1.46, "Ti1–Cl20": 2.24, "Ti1–Cl21": 2.25}, "bader_charge_e": "not given, as its basins were doubtful", "work_function_eV": {"the_layer_alone": 4.74, "with_it": 3.9}, "moment_of_the_cell_μB": 0.46, "wavenumbers_cm-1": "166i 26 34 52 63 67 80 89 98 102 113 124 131 146 169 191 203 249 276 299 320 326 373 444 465 533 587 603 719 819 925 928 1040 1048 1071 1098 1099 1137 1211 1222 1243 1367 1389 1402 1408 1414 1425 1432 1438 1445 1458 1486 2885 2891 2933 2940 2945 2955 3008 3014 3027 3030 3151", "to_the_nearest_spectators_Å": ["H8–H(l) 1.99", "H10–H(l) 2.07", "H9–H(l) 2.35"], "structure_Å": "Ti1 0.00 0.00 4.53; C2 0.84 2.93 4.58; H3 0.63 2.95 5.66; H4 -0.07 3.25 4.05; H5 1.65 3.63 4.35; N6 1.21 1.56 4.19; C7 2.29 1.36 3.46; H8 2.10 1.20 1.50; H9 2.98 2.18 3.25; H10 2.63 0.34 3.30; C11 2.39 -1.58 5.60; H12 2.86 -2.35 4.96; H13 2.50 -1.89 6.65; H14 2.95 -0.64 5.47; N15 0.99 -1.40 5.26; C16 0.19 -2.60 5.44; H17 0.57 -3.43 4.82; H18 0.16 -2.91 6.50; H19 -0.86 -2.42 5.13; Cl20 -1.73 0.59 5.82; Cl21 -0.49 -0.57 2.40; Al(s) 2.17 1.00 -0.19; H(l) 0.36 2.12 1.78; H(l) 3.96 -0.36 1.87; H(l) 2.94 4.18 2.02"}}, "notes": ["Ti(N(CH3)2)2Cl2* is bound differently on the clean face (Ti to 4 Al and 1 Ti; N to 1 Al (×2); Cl to 1 Al (×2)), so the two faces' values are of unlike states.", "The two faces' tops are bound in unlike ways, so their difference includes a change of path.", "In RPBE the reactant lies above the free molecule at this structure, so barriers and rates from that state mean little there."], "doubts": ["Some of these results are doubtful; see the notes after them."], "notes_on_the_results": {"doubts": ["In rev-vdW-DF2 1 of 6 starts of Ti(N(CH3)2)2Cl2* didn't stay as they were. The lowest of those moved an atom of the surface by 2.3 Å, 0.61 eV below the given state, which may be short-lived.", "The top had the program's warning on its electronic state: unconfirmed state.", "The layer itself may not last. In rev-vdW-DF2 a structure of it in which one of the slab's atoms left its site lay 0.38 eV lower, and was set aside."]}, "run_times": ["a search for a fragment's layers with the learned potential PET-MAD (172 atoms): 10,396 s on 16 vCPUs (AMD EPYC).", "anneals by molecular dynamics, and relaxations with a learned potential, and not DFT (124 atoms): 43 s on one shared H100.", "relaxations with a learned potential, and not DFT (124 atoms): 2 s on one shared H100.", "rev-vdW-DF2 relaxation of a slab in our DFT code, 5 runs (124 atoms): 133 to 1,379 s each on 16 vCPUs (AMD EPYC, Intel Xeon).", "rev-vdW-DF2 single point on a slab in our DFT code, with a search for lower electronic states, 3 runs (124 atoms): 26 to 340 s each on 16 vCPUs (AMD EPYC, Intel Xeon).", "a search for a fragment's poses with the learned potential PET-MAD (105 atoms): 1,803 s on 16 vCPUs (Intel Xeon).", "a search for a step's saddles with the learned potential PET-MAD, 2 runs (105 to 145 atoms): 1,173 to 3,502 s each on 16 vCPUs (Intel Xeon).", "a search for a fragment's poses among spectators with the learned potential PET-MAD (145 atoms): 914 s on 16 vCPUs (AMD EPYC).", "rev-vdW-DF2 search for a saddle and its ends in our DFT code, with the learned potential PET-MAD choosing the steps (145 atoms): 4,668 s on 16 vCPUs (AMD EPYC).", "r²SCAN+rVV10 single point on a slab in our DFT code, with a search for lower electronic states (124 atoms): 296 s on 16 vCPUs (Intel Xeon).", "optB88-vdW single point on a slab in our DFT code, with a search for lower electronic states (124 atoms): 45 s on 16 vCPUs (AMD EPYC).", "RPBE single point on a slab in our DFT code, with a search for lower electronic states (124 atoms): 34 s on 16 vCPUs (AMD EPYC).", "rev-vdW-DF2 single point on a slab in our DFT code, with a search for lower electronic states (145 atoms): 222 s on 32 vCPUs (AMD EPYC).", "r²SCAN+rVV10 single point on a slab in our DFT code, with a search for lower electronic states (145 atoms): 1,026 s on 32 vCPUs (Intel Xeon).", "optB88-vdW single point on a slab in our DFT code, with a search for lower electronic states (145 atoms): 125 s on 32 vCPUs (AMD EPYC).", "RPBE single point on a slab in our DFT code, with a search for lower electronic states (145 atoms): 135 s on 32 vCPUs (AMD EPYC).", "rev-vdW-DF2 force constants of an adsorbate by finite differences in our DFT code, 4 runs (145 atoms): 712 to 1,671 s each on 16 vCPUs (AMD EPYC, Intel Xeon)."]}